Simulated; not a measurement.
{"material": "amorphous Ti₀.₆Hf₀.₄O₂ on Si", "family": "amorphous insulators on silicon, germanium and other cubic channels", "design": {"channel": "Si", "host": "Ti", "guest": "Hf", "share": 0.4, "nitrogen": 0}, "what": "one cell of amorphous Ti₀.₆Hf₀.₄O₂", "formula": "Hf14Ti21O70", "method": "Quenched from the melt with the learned potential PET-MAD, which also gave the vibrations, and relaxed with its cell in r²SCAN (our DFT code). The gap with vibrations is from one snapshot, so its difference from the gap at rest is noisy. A gap is at Γ. It passes over one filled level for every 20 anions, and up to as many empty ones that are spread over fewer than ten atoms. The optical permittivity is from r²SCAN in VASP.", "check_against_measurements": {"summary": "This method failed its check, against internal photoemission from one group on 12 channels and photoemission from seven groups on silicon. Between channels, a change in the insulator's conduction edge over the channel's valence edge was 0.68 eV off (root mean square), where 0.5 was allowed and predicting no change gives 0.70. A change of insulator was 0.69 eV off for electrons, against 0.64, and 0.87 for holes, against 0.92. Without silica, both were about twice as far off as predicting no change. Against internal photoemission, the conduction edges of insulators other than silica lay 0.5 eV too low on silicon, on average, and 0.5 eV too high on germanium. Barriers for holes were 0.7 eV too high on average, and Al₂O₃'s and HfO₂'s on silicon 0.9 to 2.3 eV too high. Nine of the alloy channels weren't compared, SiGe among them. The channel's gap, which the barrier for electrons subtracts, is unchecked, as are the density, the permittivity and the bonds.", "properties": {}}, "caveats": ["By our own rule, a cell is partly crystallised if its cations' strongest Bragg peak is over half a perfect crystal's. Glassy ones have 0.15 to 0.4 of it, and some lie between.", "The hybrid's gaps of these glasses can miss those of real films by about 2 eV either way. Silica's is 9.9 eV against a measured 8.9 (Afanas'ev and Stesmans, 2000)."], "quench_ps": 13.8, "partly_crystallised": false, "density_g_cm3": 5.623, "optical_permittivity_zz": 4.345, "gap_ev": {"r2scan": 3.481, "hse06": 4.738, "dielectric_dependent_pbe0": 5.312, "dielectric_dependent_pbe0_with_vibrations": 4.877}, "cations": {"Hf": {"anions_around": 6.286, "median_bond_angstrom": 2.104}, "Ti": {"anions_around": 5.333, "median_bond_angstrom": 1.924}}, "largest_force_left_ev_angstrom": 0.037, "structure_from_learned_potential": {"lattice_angstrom": [[11.17, 0.0, 0.0], [0.0, 11.17, 0.0], [0.0, 0.0, 11.17]], "sites_fractional": [["Hf", 0.8575, 0.9815, 0.6904], ["O", 0.178, 0.4228, 0.9524], ["O", 0.928, 0.5011, 0.5339], ["Hf", 0.3754, 0.9609, 0.8128], ["O", 0.4553, 0.6163, 0.3634], ["O", 0.2407, 0.5894, 0.0962], ["O", 0.8625, 0.8587, 0.5134], ["O", 0.2904, 0.1237, 0.7728], ["O", 0.7691, 0.7127, 0.892], ["O", 0.6202, 0.8932, 0.9949], ["O", 0.7216, 0.8343, 0.2509], ["O", 0.7287, 0.4527, 0.7269], ["O", 0.3565, 0.9478, 0.9962], ["O", 0.8942, 0.3754, 0.1668], ["Ti", 0.2081, 0.9277, 0.0997], ["Hf", 0.7196, 0.7525, 0.0847], ["Ti", 0.4811, 0.8988, 0.1004], ["O", 0.7519, 0.6784, 0.4296], ["Hf", 0.7893, 0.2356, 0.1232], ["Ti", 0.8929, 0.6613, 0.5331], ["O", 0.4582, 0.2479, 0.631], ["Hf", 0.4042, 0.5912, 0.7497], ["Ti", 0.001, 0.079, 0.9279], ["O", 0.9083, 0.3227, 0.7062], ["O", 0.5797, 0.6646, 0.6695], ["O", 0.8274, 0.1549, 0.2821], ["O", 0.6607, 0.0166, 0.4247], ["Ti", 0.5219, 0.0872, 0.3495], ["O", 0.4085, 0.3103, 0.9911], ["O", 0.977, 0.505, 0.9063], ["O", 0.8651, 0.0818, 0.541], ["O", 0.967, 0.8444, 0.7376], ["Ti", 0.6685, 0.0312, 0.8974], ["Hf", 0.1352, 0.7448, 0.7233], ["O", 0.6962, 0.1209, 0.0192], ["Ti", 0.7221, 0.8541, 0.4052], ["O", 0.0539, 0.7185, 0.8921], ["O", 0.9424, 0.1268, 0.0817], ["O", 0.4424, 0.5002, 0.1061], ["Ti", 0.2966, 0.4066, 0.0711], ["Hf", 0.3865, 0.6536, 0.1981], ["O", 0.0702, 0.2148, 0.328], ["Hf", 0.5258, 0.3385, 0.5028], ["Ti", 0.7548, 0.2945, 0.8082], ["Ti", 0.7738, 0.1658, 0.4453], ["Ti", 0.7902, 0.3975, 0.5693], ["O", 0.2522, 0.3269, 0.1974], ["Ti", 0.8856, 0.4861, 0.0578], ["O", 0.2359, 0.6362, 0.3217], ["O", 0.4489, 0.7943, 0.7861], ["Ti", 0.1335, 0.5826, 0.9645], ["Ti", 0.016, 0.8637, 0.4407], ["Hf", 0.1635, 0.0641, 0.6511], ["Ti", 0.0061, 0.1005, 0.2414], ["O", 0.5349, 0.7354, 0.1309], ["O", 0.7577, 0.5786, 0.0911], ["O", 0.452, 0.971, 0.6427], ["O", 0.8598, 0.9734, 0.8882], ["O", 0.1166, 0.8032, 0.1519], ["O", 0.5663, 0.5559, 0.8812], ["O", 0.6926, 0.2602, 0.5734], ["O", 0.5164, 0.0182, 0.2021], ["O", 0.8124, 0.6605, 0.6675], ["O", 0.3772, 0.425, 0.7868], ["O", 0.9767, 0.9612, 0.3201], ["O", 0.6872, 0.915, 0.7255], ["O", 0.5139, 0.0799, 0.854], ["O", 0.1281, 0.9478, 0.5186], ["Ti", 0.6944, 0.6072, 0.7813], ["O", 0.6683, 0.4634, 0.4752], ["O", 0.7592, 0.1337, 0.7795], ["O", 0.016, 0.5795, 0.1135], ["O", 0.8337, 0.3305, 0.9456], ["O", 0.8833, 0.3, 0.467], ["O", 0.378, 0.3779, 0.4045], ["O", 0.1649, 0.2076, 0.5428], ["O", 0.1193, 0.4064, 0.7048], ["O", 0.1626, 0.4253, 0.4448], ["O", 0.0488, 0.7161, 0.5665], ["O", 0.2188, 0.8996, 0.7365], ["O", 0.6459, 0.3505, 0.1003], ["O", 0.5939, 0.2305, 0.3638], ["O", 0.3695, 0.1263, 0.3867], ["Hf", 0.5867, 0.6261, 0.4858], ["Ti", 0.9099, 0.805, 0.9022], ["O", 0.1657, 0.0484, 0.1885], ["O", 0.0136, 0.0758, 0.7392], ["O", 0.8838, 0.8166, 0.0599], ["O", 0.5763, 0.8112, 0.4892], ["Hf", 0.3011, 0.5417, 0.4652], ["O", 0.996, 0.7164, 0.3507], ["Ti", 0.5519, 0.852, 0.6584], ["Hf", 0.4248, 0.2529, 0.8016], ["Ti", 0.0286, 0.3648, 0.8301], ["Hf", 0.2443, 0.2565, 0.3652], ["O", 0.1099, 0.97, 0.965], ["O", 0.4583, 0.5081, 0.5717], ["O", 0.5961, 0.3121, 0.8583], ["O", 0.3427, 0.8323, 0.1816], ["Hf", 0.0444, 0.3467, 0.5528], ["O", 0.0671, 0.2244, 0.9009], ["O", 0.2476, 0.6374, 0.8429], ["Ti", 0.5478, 0.4138, 0.9981], ["Ti", 0.0932, 0.6688, 0.2313], ["O", 0.2789, 0.645, 0.6159]]}, "structure_after_r2scan": {"lattice_angstrom": [[11.125, 0.023, -0.123], [0.023, 11.421, -0.261], [-0.123, -0.261, 10.755]], "sites_fractional": [["Hf", 0.8614, 0.9758, 0.682], ["O", 0.18, 0.4319, 0.9634], ["O", 0.9398, 0.4939, 0.5102], ["Hf", 0.3726, 0.9519, 0.8218], ["O", 0.4597, 0.6052, 0.3607], ["O", 0.2275, 0.6735, 0.0894], ["O", 0.8677, 0.8565, 0.4962], ["O", 0.2894, 0.1123, 0.7794], ["O", 0.7763, 0.7231, 0.8722], ["O", 0.6229, 0.8941, 0.9913], ["O", 0.7067, 0.8478, 0.2381], ["O", 0.7348, 0.4561, 0.7468], ["O", 0.3537, 0.9431, 0.0119], ["O", 0.8858, 0.3931, 0.1731], ["Ti", 0.2172, 0.9434, 0.1424], ["Hf", 0.7195, 0.754, 0.0734], ["Ti", 0.4848, 0.8966, 0.1089], ["O", 0.7488, 0.6776, 0.3926], ["Hf", 0.769, 0.267, 0.1142], ["Ti", 0.9066, 0.6506, 0.4966], ["O", 0.4518, 0.2393, 0.6306], ["Hf", 0.4092, 0.5859, 0.7517], ["Ti", 0.0085, 0.0849, 0.9375], ["O", 0.9127, 0.3274, 0.7024], ["O", 0.5721, 0.663, 0.6672], ["O", 0.8077, 0.1785, 0.2799], ["O", 0.6613, 0.0112, 0.4379], ["Ti", 0.5267, 0.0796, 0.3596], ["O", 0.4109, 0.2849, 0.9968], ["O", 0.9824, 0.5075, 0.8942], ["O", 0.8664, 0.0903, 0.5432], ["O", 0.9656, 0.8386, 0.7311], ["Ti", 0.6728, 0.0273, 0.8997], ["Hf", 0.1417, 0.7378, 0.7197], ["O", 0.6952, 0.1261, 0.024], ["Ti", 0.7195, 0.8529, 0.4009], ["O", 0.0608, 0.7246, 0.893], ["O", 0.9369, 0.1508, 0.0837], ["O", 0.4076, 0.5022, 0.091], ["Ti", 0.2974, 0.3761, 0.0679], ["Hf", 0.3875, 0.6607, 0.1952], ["O", 0.0546, 0.2296, 0.3485], ["Hf", 0.5235, 0.336, 0.5123], ["Ti", 0.754, 0.2844, 0.792], ["Ti", 0.7639, 0.1803, 0.4637], ["Ti", 0.7973, 0.4286, 0.5797], ["O", 0.2394, 0.3113, 0.1968], ["Ti", 0.8913, 0.4896, 0.0499], ["O", 0.2344, 0.6172, 0.315], ["O", 0.4464, 0.7904, 0.7937], ["Ti", 0.1372, 0.5911, 0.9621], ["Ti", 0.0152, 0.8751, 0.3911], ["Hf", 0.1647, 0.0539, 0.6469], ["Ti", 0.9627, 0.1315, 0.2514], ["O", 0.5311, 0.7288, 0.1149], ["O", 0.7661, 0.585, 0.0703], ["O", 0.4438, 0.9566, 0.6431], ["O", 0.8673, 0.9747, 0.8937], ["O", 0.1216, 0.8423, 0.2395], ["O", 0.5695, 0.5684, 0.8824], ["O", 0.6954, 0.2761, 0.6032], ["O", 0.5233, 0.0273, 0.199], ["O", 0.784, 0.6162, 0.6156], ["O", 0.403, 0.4237, 0.8205], ["O", 0.9458, 0.9845, 0.3021], ["O", 0.6892, 0.9127, 0.7208], ["O", 0.5149, 0.0732, 0.8544], ["O", 0.115, 0.938, 0.5049], ["Ti", 0.6971, 0.6094, 0.7746], ["O", 0.6657, 0.4539, 0.4721], ["O", 0.7645, 0.1257, 0.7793], ["O", 0.0255, 0.5836, 0.1124], ["O", 0.8311, 0.3347, 0.9452], ["O", 0.8649, 0.308, 0.4669], ["O", 0.3819, 0.359, 0.3977], ["O", 0.1687, 0.1915, 0.5416], ["O", 0.1308, 0.3842, 0.6992], ["O", 0.1708, 0.4109, 0.4476], ["O", 0.0446, 0.6883, 0.573], ["O", 0.2172, 0.8942, 0.7348], ["O", 0.6288, 0.3768, 0.0919], ["O", 0.5993, 0.222, 0.3802], ["O", 0.3779, 0.1144, 0.4028], ["Hf", 0.6044, 0.6215, 0.4784], ["Ti", 0.9183, 0.8125, 0.9019], ["O", 0.2044, 0.0717, 0.23], ["O", 0.0187, 0.0657, 0.7426], ["O", 0.8883, 0.8101, 0.066], ["O", 0.5805, 0.8033, 0.4879], ["Hf", 0.3058, 0.525, 0.4595], ["O", 0.987, 0.706, 0.3456], ["Ti", 0.549, 0.8451, 0.6593], ["Hf", 0.4274, 0.2334, 0.8058], ["Ti", 0.0389, 0.3621, 0.8261], ["Hf", 0.246, 0.2319, 0.3603], ["O", 0.1096, 0.9812, 0.0047], ["O", 0.4543, 0.495, 0.582], ["O", 0.5996, 0.3051, 0.854], ["O", 0.3597, 0.8433, 0.2126], ["Hf", 0.0428, 0.329, 0.5329], ["O", 0.0733, 0.2254, 0.9059], ["O", 0.2474, 0.6264, 0.8363], ["Ti", 0.5311, 0.4263, 0.9713], ["Ti", 0.1055, 0.6783, 0.2283], ["O", 0.2829, 0.6402, 0.6101]]}, "run_times": ["r²SCAN and HSE06 on the channel's crystal in our DFT code (8 atoms): 26 s on 16 vCPUs (Intel Xeon).", "melt, quench and vibrations of the glass with PET-MAD, 6 runs (105 atoms): 894 to 1,101 s each on 4 vCPUs (Intel Xeon).", "r²SCAN relaxation of the glass in our DFT code, 6 runs (105 atoms): 194 to 494 s each on 16 vCPUs (AMD EPYC).", "levels of the glass in our DFT code, once with HSE06 and twice with dielectric-dependent PBE0, 6 runs (105 atoms): 345 to 821 s each on 16 vCPUs (AMD EPYC, Intel Xeon).", "melt and quench of the insulator on the channel with PET-MAD, 10 runs (218 atoms): 534 to 1,273 s each on 16 vCPUs (AMD EPYC, Intel Xeon).", "r²SCAN relaxation of the stack in our DFT code, 10 runs (218 atoms): 146 to 523 s each on 16 vCPUs (AMD EPYC, Intel Xeon)."]}